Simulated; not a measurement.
{"formula": "Tl3PS4", "space_group": "Pnma", "property": "relaxed structure and ground state", "method": {"name": "SCAN", "program": "VASP 6.6.1", "in_general": "The crystal is relaxed with density functional theory in VASP, a plane-wave PAW code, using SCAN, a meta-GGA functional, with spin. DFT starts from a learned potential's guess (PET-MAD or PET-OMat) where that lies near the starting structure, and from the starting structure too where the guess goes far. A few collinear magnetic orders are tried wherever a moment survives, and the relaxation keeps the starting symmetry unless such an order lowers it. All this is at 0 K, for perfectly ordered crystals, without zero-point energy, spin–orbit coupling, a Hubbard U or long-range dispersion forces. VASP gives the energies, forces and stresses, and our own optimiser moves the atoms and the cell, with the stress corrected for the finite cutoff.", "caveats": ["Spin–orbit coupling, which is left out, may narrow this gap. In our tests on 202 insulators with thallium, pooled over methods from PBE and r²SCAN to hybrids and G₀W₀, it took 0.15 eV off the gap in the median, and up to 1.0."]}, "values": {"volume_Å3_per_atom": 27.31, "density_g_per_cm3": 5.87, "formation_energy_eV_per_atom": -0.499, "band_gap_eV": 2.4, "least_direct_gap_eV": 2.41, "magnetic_order": "none"}, "structure": {"cell": {"a": 8.859, "b": 10.845, "c": 9.096}, "sites": [["Tl", "4c", 0.1095, 0.25, 0.112], ["Tl", "8d", 0.0606, 0.5504, 0.3032], ["P", "4c", 0.2221, 0.25, 0.5296], ["S", "4c", 0.0101, 0.25, 0.4413], ["S", "4c", 0.1992, 0.25, 0.7554], ["S", "8d", 0.1622, 0.5956, 0.9683]], "relaxed_in": "SCAN", "starting_structure": "a measured one from the Crystallography Open Database", "before_relaxation": {"space_group": "Pnma", "cell": {"a": 8.733, "b": 10.849, "c": 8.959}, "sites": [["Tl", "4c", 0.1219, 0.25, 0.1115], ["Tl", "8d", 0.0551, 0.5488, 0.3029], ["P", "4c", 0.224, 0.25, 0.527], ["S", "4c", 0.011, 0.25, 0.438], ["S", "4c", 0.202, 0.25, 0.755], ["S", "8d", 0.16, 0.5964, 0.965]]}}, "measured": ["Measured at an unlisted temperature: a = 8.733 Å, b = 10.849 Å and c = 8.959 Å (Bulletin de la Societe Chimique de France, page 429, 1981; COD 1530880). The relaxed volume is 3.0% larger. In the measured cell, the relaxed fractional coordinates put every atom within 0.11 Å of its measured place."], "notes_on_the_results": {"notes": ["Relaxed Tl₃PS₄: space group Pnma, 32 atoms in the primitive cell, 27.31 Å³ per atom, 5.87 g/cm³", "Neighbours: Tl1 has 5 S at 3.02 to 3.58 Å and 2 Tl at 3.72 Å [2 more S at 4.00 Å]. Tl2 has 7 S at 3.07 to 3.54 Å and 1 Tl at 3.72 Å [1 more S at 4.12 Å]. P has 4 S (3 at 2.04 and 1 at 2.06 Å). S1 has 1 P at 2.04 Å and 6 Tl at 3.12 to 3.58 Å. S2 has 1 P at 2.06 Å and 5 Tl (2 at 3.07, 2 at 3.20 and 1 at 3.34 Å). S3 has 1 P at 2.04 Å and 4 Tl at 3.02 to 3.54 Å. The shortest Tl–P distance is 3.64 Å.", "Formation energy: −0.499 eV per atom, from hcp Tl (space group P6_3/mmc), black P (space group Cmce; measured enthalpies usually start from red P or else from white P, which lies higher) and orthorhombic S₈ (space group Fddd).", "Magnetism: no moments survive from a start with parallel spins.", "Band gap (SCAN): 2.40 eV, indirect, from a point near k = (0, 0, 0.22) to a point near k = (0, 0.22, 0). At their nearest, the two edges' k-points lie 0.20 Å⁻¹ apart. The least direct gap is 2.41 eV, at a point near k = (0, 0, 0.11). Spin–orbit coupling, which is left out, may narrow this gap. In our tests on 202 insulators with thallium, pooled over methods from PBE and r²SCAN to hybrids and G₀W₀, it took 0.15 eV off the gap in the median, and up to 1.0. Here k is in the reciprocal axes of the conventional cell."]}, "run_times": {"this_calculation": ["The learned potential PET-MAD, first guess at the structure, which DFT may not use (32 atoms): 10 s on 4 vCPUs (Intel Xeon).", "VASP, SCAN single point (32 atoms, 8 k-points, spin-polarised, light settings): 8.6 min on 16 vCPUs (Intel Xeon).", "The learned potential PET-OMat, finite-difference Hessian to precondition DFT's relaxation, 2 runs (32 atoms): 10 to 13 s each on 4 vCPUs.", "VASP, SCAN relaxation, 2 runs (32 atoms): 34 min (36 k-points, 6 steps) and 46 min (8 k-points, 10 steps) on 16 vCPUs.", "VASP, SCAN single point with band energies (32 atoms, 3×3×3 k-mesh, bands at 77 k-points): 46 min on 16 vCPUs (Intel Xeon).", "Together these used 36 vCPU-hours."]}}